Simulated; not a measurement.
{"formula": "BaWN3", "space_group": "C2/m", "property": "lattice thermal conductivity", "of": {"temperature_K": 300}, "method": {"name": "harmonic phonons by finite displacements in r²SCAN", "program": "Our DFT code for the forces and phonopy 4.13 for the interpolation, with our own scripts for the force constants and sums", "known_error": "In our tests of r²SCAN, 11 of 136 crystals with a measured structure had an imaginary mode, and in 7 crystals whose lowest mode was at 20i to 73i cm⁻¹, VASP's lay within 9 cm⁻¹ of it."}, "notes": ["Wavevectors q are in the reciprocal axes of the conventional cell.", "The values leave out spin–orbit coupling.", "The remaining notes are on the crystal's structure and ground state.", "The gap in r²SCAN is typically 20 to 30% too narrow, by our tests."], "caution": "Some of these results are doubtful; see the notes after them.", "structure": {"cell": {"a": 13.848, "b": 3.894, "c": 6.499, "beta": 105.52}, "sites": [["Ba", "4i", 0.1025, 0, 0.312], ["W", "4i", 0.3396, 0, 0.1194], ["N", "4i", 0.1903, 0, 0.9794], ["N", "4i", 0.3573, 0, 0.4014], ["N", "4i", 0.4656, 0, 0.0536]], "relaxed_in": "r²SCAN", "starting_structure": "a calculated one from the Materials Project"}, "values": {"conductivity_W_per_m_K": null}, "ground_state": {"method": "r²SCAN", "program": "our DFT code", "energy_above_hull_meV_per_atom": 46, "magnetic_order": "none"}, "notes_on_the_results": {"notes": ["No conductivity was calculated, since the Boltzmann equation needs every phonon to be real.", "There are imaginary modes at 1 of the 7 wavevectors that were calculated. The lowest calculated mode is 36i cm⁻¹ at q = (0, 1/3, 0). It has 41% of its kinetic energy on Ba, 33% on N and 26% on W. N moves furthest. So the crystal would distort at 0 K, unless zero-point motion prevents it. Heat can make such a structure stable, which harmonic phonons can't show.", "The remaining notes are on the crystal's structure and ground state.", "Another structure of this formula, one from the Materials Project in space group P2_1/c, lies 9 meV per atom below the crystal."]}, "run_times": {"this_property": ["Our DFT code, r²SCAN single point, 22 runs (10 atoms): from 15 s to 32 s (both of those: 128 k-points) on 4 vCPUs (AMD EPYC), summing to 7.9 min.", "Our DFT code, r²SCAN single point, 70 runs: from 8 s (20 atoms, 64 k-points) to 58 s (60 atoms, 24 k-points) on 16 vCPUs (AMD EPYC), summing to 18 min.", "Our DFT code, r²SCAN DFPT permittivity and Born charges with their ground state (10 atoms, 135 k-points, further k-points of its own for the field's response): 22 s on 16 vCPUs (AMD EPYC).", "phonopy, phonon spectrum and thermal properties from given force constants (10 atoms): 3 s on 4 vCPUs (Intel Xeon).", "phonopy, phonon density of states from given force constants (10 atoms): 2 s on 4 vCPUs (Intel Xeon).", "Together these used 5.5 vCPU-hours."]}}